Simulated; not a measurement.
{"formula": "GaNb4Te4Se4", "space_group": "F-43m", "property": "refractive index and optical absorption", "method": {"name": "r²SCAN+rVV10 by independent particles, moved to HSE06's gap, without excitons, local fields, phonons or spin–orbit coupling", "program": "dft", "known_error": "We have no test on magnets, and in our tests on 54 other crystals with direct gaps over 1.2 eV, it missed the refractive index measured below the gap by 3% on average."}, "notes": ["Spin–orbit coupling, which is left out, may change the gap and this spectrum.", "The onsets share the error of HSE06's gap. We have no test on such magnets, and in our tests on 44 magnetic insulators of 3d metals HSE06 missed the measured gap by 0.7 eV on average.", "The remaining notes are on the crystal's structure and ground state.", "r²SCAN+rVV10 can choose the wrong magnetic order, or give one to a crystal that really has none."], "caution": "Some of these results are doubtful; see the notes after them.", "values": {"refractive_index_at_long_wavelengths": 3.64, "electronic_permittivity": 13.3, "refractive_index_at_589_nm": 3.23, "abbe_number": null, "onset_of_direct_absorption_at_1_per_μm_eV": 1.14, "onset_above_band_gap_eV": 0.36, "onset_of_direct_absorption_at_10_per_μm_eV": 1.27, "direct_absorption_at_589_nm_per_μm": 18, "efficiency_of_an_ideal_solar_cell_0.5_μm_thick_by_direct_absorption_percent": 22.2}, "structure": {"cell": {"a": 10.959}, "sites": [["Ga", "4a", 0, 0, 0], ["Nb", "16e", 0.4024, 0.4024, 0.4024], ["Te", "16e", 0.1356, 0.1356, 0.1356], ["Se", "16e", 0.6303, 0.6303, 0.6303]], "relaxed_in": "r²SCAN+rVV10", "starting_structure": "a calculated one, made by putting other elements into a structure from the Materials Project or the Crystallography Open Database and relaxing it with the learned potential PET-OMat"}, "ground_state": {"method": "r²SCAN+rVV10", "program": "dft", "energy_above_hull_meV_per_atom": 0, "magnetic_order": "ferromagnetic", "kind_of_order_is_decided_in_this_method": false}, "notes_on_the_results": {"notes": ["Every transition is moved up by 0.51 eV, which makes the least direct gap 0.85 eV, as in HSE06. The band gap in HSE06 is 0.79 eV, and without phonons nothing is absorbed between the two.", "The transition across r²SCAN+rVV10's least direct gap, at X, is weak: its Kane energy 2|p|²/m is 0.09 eV, as a mean over polarisations. The first transition at that point whose mean Kane energy is 1 eV or more lies 0.96 eV higher.", "Some polarisation reaches 1 per μm at 0.86 eV, and at 1.15 eV all of them do, a spread of 0.29 eV. In between, the strongest absorption falls back to 1.3 per μm, at 1.13 eV.", "Up to 8 eV, the mean ε₂, smoothed by 0.1 eV, has peaks of 10 at 1.6 eV, 14 at 3.9 eV and 13 at 5.7 eV.", "Light of 589 nm lies above the direct gap, so the index there is the real part of a complex one, which we haven't tested and which can change fast with the wavelength. The mean index rises by 0.0862 from 656 to 486 nm, for an Abbe number of 26.1, which doesn't count, since the crystal absorbs at or near those wavelengths.", "Sunlight (AM1.5G) offers 55.3 mA/cm² above the band gap of 0.79 eV, of which a film 500 nm thick on a mirror, with no reflection at its front, absorbs 48.0 by direct transitions. With only the radiative loss of a perfect absorber with that gap, a film's efficiency would be 22.2%. That is as uncertain as the absorption near the edge.", "The shift exceeds the gap that it corrects, so the strength of the absorption near the edge is uncertain. Where that absorption is strong, the index is uncertain too, even at long wavelengths. In a magnet one shift for all transitions is crude, and those within an ion's own shell, which colour many such crystals, are missing. Its magnetic order, with its orbitals, has less symmetry than the given structure, and so adds to any difference between polarisations. Domains, or warmth, would average that part out. If p, d or f levels of Te form a band edge, spin–orbit coupling mixes them, which can brighten a weak or forbidden transition, though not one that parity forbids, and can shrink the spread between polarisations.", "The order of its spins splits polarisations that the given structure makes alike, so the spread of the onsets is unsure, and the birefringence may owe something to that order.", "HSE06 can hold up moments and open a false gap in a compound of a 4d or 5d metal that is really a metal, as many ruthenates and molybdates are.", "The remaining notes are on the crystal's structure and ground state.", "The magnetic order is undecided, since the lowest states are too close to rank with confidence.", "A distortion to a lower symmetry strains the crystal by up to 1.2% and shifts atoms by up to 0.09 Å, which is averaged out in the structure that is given.", "In r²SCAN+rVV10, a gap as narrow as this crystal's is often half the real one, or less."]}, "run_times": {"this_property": ["HSE06 single point with band energies (13 atoms, 3×3×3 k-mesh, bands at 9 k-points, spin-polarised): 3.0 min on 16 vCPUs (Intel Xeon).", "PBEsol+U single point, 8 runs (13 atoms, 2×2×2 k-mesh, spin-polarised): 15 s to 1.9 min each on 4 vCPUs, summing to 6.5 min.", "PBEsol+U search for the lowest filling of the orbitals (13 atoms, 2×2×2 k-mesh, spin-polarised, light settings): 6.7 min on 4 vCPUs (Intel Xeon Platinum 8259CL).", "PBEsol+U single point, 2 runs (13 atoms, 2×2×2 k-mesh, spin-polarised): 7 to 10 s each on 4 vCPUs.", "HSE06 single point with band energies (13 atoms, 3×3×3 k-mesh, bands at 9 k-points, spin-polarised): 7.7 min on 16 vCPUs (AMD EPYC).", "r²SCAN+rVV10 single point with independent-particle optics (13 atoms, 5×5×5 k-mesh, 177 bands, k·p interpolation between the k-points, spin-polarised): 80 s on 16 vCPUs (AMD EPYC).", "r²SCAN+rVV10 single point with independent-particle optics (13 atoms, 5×5×5 k-mesh, 1 k-point for the optics, 37 empty bands, spin-polarised): 80 s on 16 vCPUs (AMD EPYC).", "Together these used 4.4 vCPU-hours."]}}